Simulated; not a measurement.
{"formula": "BaMoSbO6", "space_group": "P312", "property": "effective masses", "method": {"name": "r²SCAN+U without spin–orbit coupling or phonons, as the bare bands' conductivity masses, averaged over each edge's carriers at 300 K", "program": "The DFT code and BoltzTraP2 26.3.1"}, "notes": ["A carrier's mass is the harmonic mean over directions.", "The distance to the next band is the least at one k-point, among the states within 0.1 eV of the edge.", "The masses are averaged over magnetic domains.", "Spin–orbit coupling on its heavy atoms can change the masses markedly.", "The moments are held in their order, which a real crystal may have lost at 300 K. Another order, even of nearly the same energy, can halve or double a heavy mass.", "These masses can depend strongly on the U, and with the same U two codes differed by a quarter in one of our tests. Real carriers in such a crystal may hop as small polarons, which are left out.", "The remaining notes are on the crystal's structure and ground state.", "The gap in r²SCAN+U may be too narrow, but a U on Mo or W can also open a gap in a crystal that is really a metal.", "r²SCAN+U can choose the wrong magnetic order, or give one to a crystal that really has none.", "A U can give moments to a compound with one d electron that really has none, as it does the metal SrVO₃, and VO₂, whose ions really pair."], "caution": "Some of these results are doubtful; see the notes after them.", "values": {"electron_mass_mₑ": 9.8, "electron_masses_by_direction_mₑ": {"in the ab plane": 7.7, "along c": 22}, "electron_density_of_states_mass_mₑ": 15, "effective_density_of_conduction_states_at_300_K_per_cm3": 1.4e+21, "distance_to_the_next_conduction_band_of_its_spin_eV": 0.02, "hole_mass_mₑ": 4.3, "hole_masses_by_direction_mₑ": {"in the ab plane": 3.1, "along c": 17}, "hole_density_of_states_mass_mₑ": 4.9, "effective_density_of_valence_states_at_300_K_per_cm3": 2.7e+20, "distance_to_the_next_valence_band_of_its_spin_eV": 1.65}, "structure": {"cell": {"a": 5.363, "c": 5.655}, "sites": [["Ba", "1a", 0, 0, 0], ["Mo", "1d", "1/3", "2/3", 0.5], ["Sb", "1f", "2/3", "1/3", 0.5], ["O", "6l", 0.0018, 0.4016, 0.6978]], "relaxed_in": "r²SCAN+U (U = 2.7 eV on Mo)", "starting_structure": "a calculated one from the Alexandria database"}, "ground_state": {"method": "r²SCAN+U", "program": "dft", "energy_above_hull_meV_per_atom": 70, "magnetic_order": "antiferromagnetic"}, "notes_on_the_results": {"notes": ["The magnetic cell is twice as large as the crystal's primitive cell. That folds the bands, so the next band can be the same one, brought from another wavevector."], "on_the_method": {"known_error": "We have no test on magnets or on bands as narrow as its electrons' and holes', whose masses depend strongly on the functional and the U, and whose real carriers often hop as small polarons."}}, "run_times": {"this_property": ["r²SCAN+U single point with band energies, 5 runs (18 atoms, 192 k-points, spin-polarised): from 50 s (bands at 1 k-point) to 1.9 min (bands at 320 k-points) on 16 vCPUs (AMD EPYC), summing to 7.2 min.", "BoltzTraP2, band interpolation and Boltzmann transport (18 atoms, 6 bands, 312 irreducible k-points): 4 s on 4 vCPUs (Intel Xeon).", "Together these used 1.9 vCPU-hours."]}}